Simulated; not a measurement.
{"formula": "CuBSe2", "space_group": "I-42d", "property": "electronic permittivity and Born charges", "method": {"name": "HSE06 perturbation theory, with the ions held, on the structure from r²SCAN", "program": "dft", "known_error": "In our tests of HSE06 on 19 crystals without moments, the electronic permittivity was typically 2% from the measured one, and at worst 35% too low."}, "notes": ["The indices and the reflectance, at normal incidence, hold well below the gap and above the vibrations, and the polarisability is by Clausius and Mossotti's relation. A single permittivity is a mean over directions, and the single index and the reflectance follow from the mean electronic permittivity. The principal indices are listed lowest first, and the birefringence is their spread.", "Tensors have x along a and y in the plane of a and b, and a Born tensor is that of the atom at its site's listed position, with a row for each direction of the field.", "The structure's stability wasn't tested in HSE06.", "The remaining notes are on the crystal's structure and ground state.", "r²SCAN puts Cu's and Ag's filled d levels too high, so such a compound's gap is typically 0.6 to 1.1 eV too narrow, and can close."], "structure": {"cell": {"a": 5.287, "c": 9.67}, "sites": [["Cu", "4a", 0, 0, 0], ["B", "4b", 0, 0, 0.5], ["Se", "8d", 0.2964, 0.25, 0.125]], "relaxed_in": "r²SCAN", "starting_structure": "a calculated one from the Materials Project"}, "values": {"electronic_permittivity": 7.82, "refractive_index": 2.8, "principal_refractive_indices": [2.784, 2.803, 2.803], "birefringence": 0.019, "reflectance_below_the_gap": 0.224, "electronic_polarisability_Å3_per_formula_unit": 11.2, "electronic_permittivity_tensor": [[7.85, 0, 0], [0, 7.85, 0], [0, 0, 7.75]], "born_charges_e": [{"site": "Cu", "mean": 0.73, "tensor": [[0.82, -0.1, 0], [0.1, 0.82, 0], [0, 0, 0.54]]}, {"site": "B", "mean": 1.58, "tensor": [[1.51, -0.12, 0], [0.12, 1.51, 0], [0, 0, 1.74]]}, {"site": "Se", "mean": -1.16, "tensor": [[-0.96, 0, 0], [0, -1.37, 0.43], [0, 0.35, -1.14]]}]}, "ground_state": {"method": "r²SCAN", "program": "dft", "energy_above_hull_meV_per_atom": 42, "magnetic_order": "none"}, "notes_on_the_results": {"notes": ["The field's k-mesh was a little too coarse. So the response is corrected by two thirds of the change that r²SCAN shows from that mesh to a converged one, since HSE06's electronic permittivity changed by about that share in our tests. Uncorrected, its mean is 7.70."]}, "run_times": {"this_property": ["HSE06 single point (8 atoms, 32 k-points): 11 s on 16 vCPUs (AMD EPYC).", "HSE06 DFPT permittivity and Born charges with their ground state, 2 runs (8 atoms): 4.2 min (32 k-points) and 34 min (147 k-points) on 16 vCPUs (AMD EPYC).", "r²SCAN DFPT permittivity and Born charges with their ground state (8 atoms, 147 k-points): 60 s on 16 vCPUs (AMD EPYC).", "r²SCAN DFPT permittivity and Born charges with their ground state (8 atoms, 5×5×5 k-mesh, 6×6×6 k-mesh for the field's response in a reduced basis): 3.0 min on 4 vCPUs (AMD EPYC).", "Together these used 11 vCPU-hours."]}}